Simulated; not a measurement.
{"formula": "Zr2Ni3AgAl2", "space_group": "P3m1", "property": "relaxed structure and formation energy", "method": {"name": "r²SCAN", "program": "dft", "known_error": "On alloys and other crystals with few anions or none in our tests, it missed measured formation enthalpies by 0.05 eV per atom and volumes by 1.5% on average. Its competing phases and elements may have used any of our builds. Put on one zero, their energies agreed within 0.13 meV per atom in nine of ten, but about one magnetic run in fifty ended in another state."}, "notes": ["A learned potential took the relaxation's first steps, and DFT finished it. No distortion of lower symmetry was looked for, except any that an order of spins or orbitals brings, so the crystal may be unstable against one.", "The hull is built from a list of measured and predicted phases of these elements, in the same method. Most of those were relaxed by a learned potential and then loosely by DFT, which in a few left the potential's cell as it was.", "In our tests the cohesive energies of 22 transition metals missed by 0.4 eV per atom on average, and a compound carries its elements' errors in proportion.", "The states at the Fermi level are averaged over about 0.1 eV.", "A label such as Zr1 counts that element's sites, in the structure's order.", "The formation energy is relative to ω-Zr (lower in r²SCAN than its usual form), ferromagnetic fcc Ni, fcc Ag and fcc Al.", "Our list of phases has no other structure of this formula, so none was compared."], "values": {"formation_energy_eV_per_atom": -0.502, "energy_above_hull_meV_per_atom": 72, "cohesive_energy_eV_per_atom": 4.93, "band_gap_eV": 0.0, "states_at_fermi_level_per_eV_per_atom": 0.32, "unenhanced_sommerfeld_coefficient_mJ_per_K2_per_mol_of_atoms": 0.76, "density_g_per_cm3": 6.98, "volume_Å3_per_atom": 15.48, "magnetic_order": "none", "dimensions_of_bonding": 3, "is_polar": true, "nearest_neighbours_Å": {"Ni–Al": 2.44, "Zr–Ni": 2.57, "Ag–Al": 2.62}, "neighbours": {"Zr1": "5 Ni (1 at 2.57, 3 at 2.70 and 1 at 2.96 Å), 3 Ag at 2.84 Å and 3 Al at 3.09 Å", "Zr2": "7 Ni (1 at 2.63, 3 at 2.72 and 3 at 2.80 Å), 1 Ag at 2.88 Å and 6 Al (3 at 3.02 and 3 at 3.07 Å)", "Ni1": "3 Al at 2.49 Å, 4 Zr (1 at 2.57 and 3 at 2.72 Å) and 4 Ni (1 at 2.72 and 3 at 2.76 Å)", "Ni2": "3 Al at 2.44 Å, 1 Ni at 2.72 Å, 3 Ag at 2.80 Å and 4 Zr (3 at 2.80 and 1 at 2.96 Å)", "Ni3": "3 Al at 2.51 Å, 4 Zr (1 at 2.63 and 3 at 2.70 Å), 1 Ag at 2.74 Å and 3 Ni at 2.76 Å", "Ag": "3 Al at 2.62 Å, 4 Ni (1 at 2.74 and 3 at 2.80 Å) and 4 Zr (3 at 2.84 and 1 at 2.88 Å)", "Al1": "6 Ni (3 at 2.49 and 3 at 2.51 Å) and 6 Zr (3 at 3.07 and 3 at 3.09 Å)", "Al2": "3 Ni at 2.44 Å, 3 Ag at 2.62 Å and 3 Zr at 3.02 Å"}, "shortest_distances_of_other_pairs_Å": {"Al–Al": 3.75}, "lowest_mixture_of_other_formulas": [{"formula": "Ni2ZrAl", "space_group": "P6_3/mmc", "share_of_atoms": 0.5, "formation_energy_eV_per_atom": -0.639, "structure_is_from": "OQMD"}, {"formula": "ZrNiAl", "space_group": "P-62m", "share_of_atoms": 0.375, "formation_energy_eV_per_atom": -0.677, "structure_is_from": "the Materials Project"}, {"formula": "Ag", "share_of_atoms": 0.125}], "energy_above_that_mixture_meV_per_atom": 72}, "structure": {"cell": {"a": 4.163, "c": 8.25}, "sites": [["Zr", "1a", 0, 0, 0], ["Zr", "1b", "1/3", "2/3", 0.4668], ["Ni", "1a", 0, 0, 0.3116], ["Ni", "1a", 0, 0, 0.6418], ["Ni", "1b", "1/3", "2/3", 0.1481], ["Ag", "1b", "1/3", "2/3", 0.8159], ["Al", "1c", "2/3", "1/3", 0.2345], ["Al", "1c", "2/3", "1/3", 0.689]], "relaxed_in": "r²SCAN", "before_relaxation": {"source": "a calculated one from the Open Quantum Materials Database", "space_group": "P3m1", "cell": {"a": 4.198, "c": 8.251}, "sites": [["Zr", "1a", 0, 0, 0], ["Zr", "1b", "1/3", "2/3", 0.4672], ["Ni", "1a", 0, 0, 0.3137], ["Ni", "1a", 0, 0, 0.6417], ["Ni", "1b", "1/3", "2/3", 0.1488], ["Ag", "1b", "1/3", "2/3", 0.8178], ["Al", "1c", "2/3", "1/3", 0.2333], ["Al", "1c", "2/3", "1/3", 0.6934]]}}, "notes_on_the_results": {"notes": ["No lower state came from starting with parallel spins."]}, "run_times": {"relaxation_and_ground_state": ["The learned potential PET-OMat, first guess at the structure, which DFT may not use (8 atoms): 12 s on 4 vCPUs (Intel Xeon).", "r²SCAN single point, 5 runs (8 atoms): from 11 s (375 k-points, light settings) to 22 s (882 k-points) on 4 vCPUs, summing to 82 s.", "r²SCAN relaxation, 2 runs (8 atoms, 4 steps): 9 s (375 k-points) and 12 s (882 k-points) on 16 vCPUs (AMD EPYC).", "r²SCAN single point with band energies (8 atoms, 450 k-points, bands at 212 k-points): 12 s on 16 vCPUs (AMD EPYC).", "Together these used 15 vCPU-minutes."]}}